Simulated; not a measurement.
{"formula": "PdPt5Cu4", "space_group": "P4/mmm", "property": "plasma frequency and Fermi velocity", "method": {"name": "r²SCAN", "program": "The DFT code and BoltzTraP2 26.3.1", "known_error": "In our tests on 28 metals, its plasma frequencies missed the measured ones by 13% in the median and were mostly too high, most of all in the magnets Fe and FeSn, at 1.7 and 2.6 times the measured."}, "notes": ["BoltzTraP2 interpolated the bands from 918 irreducible k-points. The sums over the Fermi surface are at 300 K, without spin–orbit coupling. The plasma frequency is Drude's, unscreened. All electrons are taken to have one mean free path λ, which isn't calculated. Correlations that make electrons heavier are left out.", "These are the figures of the magnetic order that is given, and can change much with that order."], "caution": "The crystal's structure or ground state is in some doubt; see the notes after the results.", "structure": {"cell": {"a": 2.743, "c": 18.333}, "sites": [["Pd", "1a", 0, 0, 0], ["Pt", "1d", 0.5, 0.5, 0.5], ["Pt", "2h", 0.5, 0.5, 0.1095], ["Pt", "2h", 0.5, 0.5, 0.3047], ["Cu", "2g", 0, 0, 0.2071], ["Cu", "2g", 0, 0, 0.4024]], "relaxed_in": "r²SCAN", "starting_structure": "a calculated one from the Alexandria database"}, "values": {"plasma_frequency_eV": 6.21, "rms_fermi_velocity_1e5_m_per_s": 4.27, "resistivity_times_mean_free_path_1e-16_ohm_m2": 6.77, "lowest_plasma_frequency_eV": 5.04, "highest_plasma_frequency_eV": 6.72, "resistivity_times_mean_free_path_along_best_axis_1e-16_ohm_m2": 5.72, "resistivity_times_mean_free_path_along_worst_axis_1e-16_ohm_m2": 10.7, "spin_polarisation_of_current_percent": 7}, "ground_state": {"method": "r²SCAN", "program": "dft", "energy_above_hull_meV_per_atom": 30, "magnetic_order": "ferromagnetic", "kind_of_order_is_decided_in_this_method": false}, "notes_on_the_results": {"notes": ["The plasma frequency is 6.72 eV in the ab plane and 5.04 along c, with a root mean square of 6.21.", "The resistivity times λ is 5.72 × 10⁻¹⁶ Ω m² in the ab plane and 10.7 along c, with a harmonic mean of 6.77.", "The mean plasma frequency is 4.54 eV for the majority spin and 4.24 eV for the minority spin, which add in squares. In these sums the two spins have 0.51 and 0.61 states per eV and atom, with root-mean-square velocities of 4.63 and 3.95 × 10⁵ m/s. With one relaxation time, the current's spin polarisation is 7%, in favour of the majority spin.", "The remaining notes are on the crystal's structure and ground state.", "The magnetic order is undecided, since the lowest states are too close to rank with confidence. DFT often gives a metal weak moments that the real one lacks, so this one's may not be real."]}, "run_times": {"this_property": ["r²SCAN single point with band energies, 10 runs (10 atoms, 676 k-points, spin-polarised): from 18 s (bands at 306 k-points) to 65 s (bands at 320 k-points) on 16 vCPUs, summing to 6.4 min.", "BoltzTraP2, band interpolation and Boltzmann transport, 4 runs (10 atoms, 38 bands): from 35 s (77 irreducible k-points) to 55 s (918 irreducible k-points) on 4 vCPUs, summing to 2.7 min.", "Together these used 1.9 vCPU-hours."]}}